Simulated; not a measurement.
{"formula": "CuWO4", "space_group": "P-1", "property": "relaxed structure and ground state", "method": {"name": "BEEF-vdW", "program": "VASP 6.6.1", "in_general": "The crystal is relaxed with density functional theory in VASP, a plane-wave PAW code, using BEEF-vdW, a nonlocal van der Waals functional that was trained on molecules, solids and surfaces, with spin. DFT starts from a learned potential's guess (PET-MAD or PET-OMat) where that lies near the starting structure, and from the starting structure too where the guess goes far. A few collinear magnetic orders are tried wherever a moment survives, and the relaxation keeps the starting symmetry unless such an order lowers it. All this is at 0 K, for perfectly ordered crystals, without zero-point energy, spin–orbit coupling or a Hubbard U. VASP gives the energies, forces and stresses, and our own optimiser moves the atoms and the cell, with the stress corrected for the finite cutoff."}, "values": {"volume_Å3_per_atom": 12.13, "density_g_per_cm3": 7.1, "formation_energy_eV_per_atom": -1.589, "band_gap_eV": 0.81, "least_direct_gap_eV": 0.85, "magnetic_order": "antiferromagnetic", "net_spin_moment_μB_per_formula_unit": 0.0, "largest_atomic_spin_moment_μB": 0.57}, "structure": {"cell": {"a": 4.913, "b": 4.952, "c": 6.13, "alpha": 86.91, "beta": 78.71, "gamma": 85.17}, "sites": [["Cu", "2i", 0.0093, 0.2521, 0.3453], ["W", "2i", 0.4749, 0.2581, 0.8327], ["O", "2i", 0.2329, 0.9012, 0.3781], ["O", "2i", 0.2586, 0.4354, 0.662], ["O", "2i", 0.2885, 0.9598, 0.9203], ["O", "2i", 0.292, 0.4316, 0.1231]], "relaxed_in": "BEEF-vdW", "starting_structure": "a measured one from the Crystallography Open Database", "before_relaxation": {"space_group": "P-1", "cell": {"a": 4.71, "b": 4.885, "c": 5.845, "alpha": 88.35, "beta": 82.8, "gamma": 87.49}, "sites": [["Cu", "2i", 0.0065, 0.2445, 0.3392], ["W", "2i", 0.4775, 0.2553, 0.8271], ["O", "2i", 0.2365, 0.9015, 0.3802], ["O", "2i", 0.2527, 0.4255, 0.6433], ["O", "2i", 0.2825, 0.9465, 0.909], ["O", "2i", 0.2845, 0.4271, 0.1222]]}}, "measured": ["Measured at an unlisted temperature: a = 4.710 Å, b = 4.885 Å, c = 5.845 Å, α = 88.35°, β = 82.80° and γ = 87.49° (Schofield et al., Acta Crystallographica B, 1997; COD 2101692). The relaxed volume is 9.3% larger. In the measured cell, the relaxed fractional coordinates put every atom within 0.13 Å of its measured place."], "notes_on_the_results": {"notes": ["Relaxed CuWO₄: space group P-1, 12 atoms in the primitive cell, 12.13 Å³ per atom, 7.10 g/cm³", "Neighbours: Cu has 6 O (4 at 1.95 to 2.02 and 2 at 2.70 to 2.72 Å) [CuO₄ square, angles 81 to 97°; 1 more O at 3.07 Å]. W has 6 O at 1.78 to 2.26 Å [WO₆ octahedron, uneven bonds, angles 73 to 103°]. O1 has 1 W at 1.88 Å and 2 Cu at 2.00 and 2.02 Å. O2 has 1 W at 1.78 Å and 2 Cu at 1.95 and 2.72 Å. O3 has 2 W at 1.81 and 2.26 Å (104° apart) and 1 Cu at 2.70 Å. O4 has 1 Cu at 1.98 Å and 2 W at 2.03 and 2.05 Å. The shortest Cu–Cu distance is 3.05 Å, W–W 3.21 Å and Cu–W 3.48 Å.", "Formation energy: −1.589 eV per atom, from fcc Cu (space group Fm-3m), bcc W (space group Im-3m) and O₂ molecules.", "Magnetism: antiferromagnetic, with no net moment. Spins are opposed in all of the Cu–Cu pairs at 3.05 Å and in none at 3.17 Å. The spins form alternating (1 −1 2) layers, 2.4 Å apart. The moments within atomic spheres, whose radii are about 0.4 of each atom's shortest bond and so grow with it, are Cu ±0.57, O2 ±0.05, O4 ±0.06 μB.", "This is the lowest state found from 23 collinear starts. On the structure relaxed from parallel spins, rougher runs with fewer k-points give the states these energies in meV per Cu, by the share of Cu–Cu pairs that are opposed: this order (all at 3.01 Å, none at 3.16 Å, none at 4.81 Å and all at 4.90 Å), −32; half at 3.01 Å, half at 3.16 Å, half at 4.81 Å and half at 4.90 Å, −30; all at 3.01 Å, all at 3.16 Å, all at 4.81 Å and none at 4.90 Å, −28; none at 3.01 Å, none at 3.16 Å, none at 4.81 Å and all at 4.90 Å, −26; parallel, 0. With each relaxed and with the full k-points, this state lies 35 meV per Cu below parallel spins. The list leaves out further states, from −26 up.", "Band gap (BEEF-vdW): 0.81 eV, indirect. The least direct gap is 0.85 eV. That is in the zone of the magnetic cell, which is twice as large as the crystal's primitive cell and folds its bands."]}, "run_times": {"this_calculation": ["VASP, BEEF-vdW single point, 14 runs (12 atoms): from 78 s (40 k-points, spin-polarised, light settings) to 9.0 min (72 k-points, spin-polarised, light settings) on 16 vCPUs, summing to 70 min.", "VASP, BEEF-vdW single point, 19 runs (spin-polarised): from 2.8 min (24 atoms, 54 k-points, light settings) to 18 min (48 atoms, 18 k-points, light settings) on 32 vCPUs, summing to 1.7 h.", "The learned potential PET-OMat, finite-difference Hessian to precondition DFT's relaxation, 4 runs: from 8 s (12 atoms) to 12 s (24 atoms) on 4 vCPUs, summing to 41 s.", "VASP, BEEF-vdW relaxation, 3 runs (12 atoms, 72 k-points, spin-polarised): from 5.9 min (3 steps) to 13 min (6 steps) on 16 vCPUs (Intel Xeon), summing to 29 min.", "VASP, BEEF-vdW relaxation (24 atoms, 36 k-points, spin-polarised, 3 steps): 8.5 min on 32 vCPUs (Intel Xeon).", "VASP, BEEF-vdW single point with band energies (24 atoms, 72 k-points, bands at 227 k-points, spin-polarised): 30 min on 32 vCPUs (AMD EPYC).", "Together these used 100 vCPU-hours."]}}